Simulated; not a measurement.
{"material": "amorphous SiO₂/largely crystalline HfO₂ with an oxide layer of 75% Mo and 25% Ta", "family": "dipole layers between amorphous silica and largely crystalline hafnia", "design": {"dopant": "Ta", "codopant": "Mo", "share": 75}, "added_cations_1e14_per_cm2": {"Mo": 5.44, "Ta": 1.81}, "method": "Learned potentials made this structure. NEP89 quenched the two films, and PET-MAD relaxed them, and then, with every mass set to 25 u, melted the middle of the stack at 5000 K, held it at 3200 K for 4.5 ps, cooled it to 1400 K in 9 ps and then to 100 K, and relaxed it. r²SCAN at 500 eV (PAW, Γ point, dipole correction) then relaxed it for up to 12 steps, towards 0.12 eV/Å. Atoms tagged 0 stayed where the potentials put them, and those tagged 2 moved as one body. The undoped stacks' and crystalline oxides' values were calculated beforehand in the DFT code, with the same PAW files. A threshold shift is the vacuum step of a blank, which is the same stack with a layer of HfO₂, less this stack's.", "check_against_measurements": "This method missed its check: for six elements, differences between mean shifts were 0.32 V off, where 0.25 was allowed and predicting no change gives 0.44. That supports a large change's direction, and not its size. The other quantities are unchecked. No measured shift was compared for Mo.", "limits": "There is no silicon channel, gate metal or fixed charge, and the layer was put at the interface by hand. The potentials have no explicit long-range electrostatics. PET-MAD's energies favour large dipoles more than r²SCAN's do, so it probably exaggerates differences between layers. The slab's free faces can set its gap. The melt's height is fixed by an assumed volume for each oxide, which the added thickness mostly repeats.", "note": "This is one small glass. Its step scatters from glass to glass by 0.6 to 1.2 V, depending on the layer, so only the mean of many is a prediction. A state's shares are as the DFT code divides it among the atoms, and another division would give other shares.", "zero_of_the_shifts": "The blank only adds HfO₂ to HfO₂, which should shift nothing, yet its vacuum step lies 0.26 ± 0.05 V from that of the stack with no layer, for an unknown cause. So the zero of these shifts is unsure by about that much, and those from the blank were mostly more negative than the measured ones.", "threshold_shift_of_all_cells_V": {"mean": -0.42, "standard_error": 0.08, "cells": 127, "mean_from_the_stack_with_no_layer": -0.156}, "r2SCAN": {"vacuum_step_hafnia_less_silica_eV": -1.21, "slab_gap_eV": 2.573, "highest_filled_state_shares": {"O": 0.94, "Si": 0.0, "Hf": 0.02, "Mo": 0.02, "Ta": 0.01}, "lowest_empty_state_shares": {"O": 0.38, "Si": 0.0, "Hf": 0.06, "Mo": 0.56, "Ta": 0.0}, "threshold_shift_V": 0.442, "largest_force_left_eV_per_angstrom": 0.108, "dopants": {"Mo": {"effective_coordination_number": 4.25, "oxygen_bond_angstrom": 1.809, "share_of_its_oxygens_on_Si": 0.11, "share_of_its_oxygens_on_Hf": 0.64}, "Ta": {"effective_coordination_number": 5.11, "oxygen_bond_angstrom": 1.923, "share_of_its_oxygens_on_Si": 0.09, "share_of_its_oxygens_on_Hf": 0.64}}, "Si_O_Si_bridges": 46, "oxygens_on_one_Si": 4, "O_O_bonds": 0}, "structure_from_the_learned_potentials": {"cell_angstrom": [10.5, 10.5, 31.0], "elements": "O Si Si O O Si Si O O Si O O O O O O Si Si O O O O O Si O O O O O Si O O Si Si Si O O O O O Si O Si O O Si O Si O O O O O O Si Si Si O Si O Si O O O O O Si Si Si O O O O O Hf O O O O O Hf O Hf O Hf O O O O Hf O O O O O Hf O Hf Hf O Hf O O Hf Hf O O O O Hf O O Hf O O Hf Hf O Hf Hf O Hf Hf O O O Hf O O O O Hf O Hf O O Hf Hf O O O O O O O Mo Mo O O O O O Ta O O O O Mo Ta O O O Mo Mo Mo O O O O O O O O O O", "tags": "1000100101101101111100110000111110100111001011001001100111001011001001112222122121212212112222211222212112121122122112121111112121122112221111111111111111111111111111111111111", "positions_angstrom": [[8.891, 2.964, 10.709], [0.858, 0.258, 6.703], [0.683, 7.931, 6.355], [0.767, 7.976, 7.985], [7.177, 3.001, 12.698], [5.648, 7.048, 6.609], [1.409, 3.101, 6.768], [1.268, 5.121, 9.926], [6.904, 7.275, 5.557], [2.961, 2.01, 12.101], [4.773, 4.894, 18.195], [8.52, 2.298, 8.23], [4.477, 2.661, 12.005], [7.251, 10.144, 14.776], [2.857, 6.079, 8.075], [5.83, 0.781, 12.871], [1.629, 5.916, 11.32], [6.023, 2.093, 11.983], [8.645, 7.652, 11.367], [2.196, 9.141, 10.045], [10.346, 3.455, 6.51], [1.143, 9.414, 5.821], [1.992, 2.419, 13.308], [10.07, 8.338, 11.434], [4.306, 6.373, 5.954], [8.108, 4.556, 7.009], [7.948, 8.412, 7.642], [8.141, 2.042, 5.757], [3.035, 0.394, 11.94], [7.72, 2.65, 9.629], [8.18, 5.214, 11.896], [2.086, 2.555, 10.847], [6.003, 8.567, 10.949], [8.178, 8.204, 6.021], [6.127, 9.93, 13.654], [1.36, 10.481, 8.226], [1.685, 6.778, 5.827], [3.538, 1.001, 9.442], [6.701, 9.338, 9.68], [0.758, 7.256, 11.505], [8.206, 0.493, 6.311], [6.148, 6.028, 7.758], [8.575, 3.656, 12.152], [6.993, 0.261, 7.406], [1.492, 4.973, 12.597], [3.33, 10.192, 10.498], [1.627, 2.932, 8.355], [8.802, 3.104, 6.834], [10.166, 9.268, 10.108], [5.395, 8.51, 7.339], [6.852, 3.969, 9.26], [10.024, 9.143, 12.859], [3.203, 6.129, 10.814], [9.749, 0.4, 6.825], [2.838, 5.842, 6.481], [2.791, 2.493, 9.407], [7.822, 6.388, 10.85], [6.286, 6.959, 10.794], [6.639, 9.308, 8.074], [1.596, 1.596, 6.135], [0.981, 3.7, 13.438], [2.412, 4.269, 6.195], [6.49, 8.875, 12.476], [6.607, 1.758, 10.462], [9.667, 7.594, 5.832], [8.064, 9.692, 5.316], [2.86, 5.252, 9.452], [0.899, 9.18, 9.076], [7.376, 5.182, 8.326], [8.308, 6.035, 9.335], [9.9, 3.464, 13.066], [3.715, 3.855, 9.294], [4.566, 6.601, 23.873], [4.236, 8.351, 25.684], [3.087, 10.101, 25.258], [7.045, 4.851, 25.637], [3.486, 6.703, 20.173], [9.489, 8.354, 25.681], [7.087, 10.105, 23.678], [8.503, 5.164, 21.566], [0.424, 1.352, 24.151], [0.767, 7.142, 14.409], [5.68, 4.851, 24.159], [7.987, 0.262, 20.039], [3.09, 3.101, 25.255], [1.792, 4.857, 25.634], [8.853, 2.831, 20.685], [7.093, 6.595, 23.676], [3.078, 4.883, 21.819], [8.408, 9.12, 18.73], [4.563, 3.101, 23.865], [4.562, 10.104, 23.873], [9.815, 6.605, 23.868], [1.791, 1.352, 25.624], [9.488, 4.857, 25.684], [1.431, 10.13, 21.335], [5.884, 8.261, 22.085], [8.343, 6.602, 25.261], [5.678, 1.354, 24.162], [9.486, 1.347, 25.679], [8.342, 3.102, 25.266], [0.619, 5.671, 17.458], [1.838, 3.105, 23.671], [4.566, 4.899, 20.365], [6.765, 10.042, 21.435], [7.094, 3.102, 23.68], [4.777, 8.0, 18.428], [9.814, 3.106, 23.876], [0.617, 3.376, 19.996], [1.944, 6.671, 21.607], [9.808, 10.102, 23.863], [7.047, 8.351, 25.63], [6.275, 3.246, 17.782], [1.838, 10.099, 23.67], [1.842, 6.601, 23.671], [7.128, 3.174, 21.546], [7.138, 6.75, 21.526], [4.232, 1.356, 25.683], [1.959, 3.077, 21.515], [3.09, 6.6, 25.259], [0.631, 8.328, 22.012], [9.52, 1.578, 19.179], [9.136, 6.222, 17.136], [6.34, 2.077, 16.032], [6.141, 3.456, 19.845], [9.5, 0.058, 17.654], [0.429, 4.856, 24.156], [9.044, 5.074, 18.945], [1.795, 8.354, 25.628], [3.365, 3.326, 19.995], [0.168, 10.348, 19.739], [8.342, 10.101, 25.26], [7.044, 1.356, 25.638], [0.826, 9.585, 17.702], [2.143, 0.698, 17.701], [4.235, 4.847, 25.678], [0.428, 8.355, 24.153], [5.676, 8.353, 24.159], [5.188, 6.994, 16.105], [6.188, 1.417, 21.997], [5.896, 4.866, 22.014], [4.758, 9.462, 14.466], [0.736, 1.386, 22.083], [0.489, 6.244, 20.191], [7.101, 9.979, 17.456], [10.157, 8.377, 14.57], [3.009, 2.025, 18.546], [5.078, 9.917, 20.238], [2.646, 8.549, 16.444], [10.47, 2.52, 17.724], [0.385, 9.572, 15.65], [4.521, 9.15, 10.773], [5.894, 6.41, 17.838], [7.082, 5.046, 17.153], [7.57, 7.384, 17.972], [8.011, 8.323, 20.67], [0.616, 4.736, 22.1], [3.914, 8.058, 15.33], [0.522, 3.989, 16.696], [8.853, 7.52, 15.446], [4.695, 1.844, 18.121], [9.355, 4.539, 16.074], [9.954, 4.786, 20.424], [3.892, 8.608, 19.872], [7.652, 0.853, 16.271], [10.055, 8.039, 18.029], [6.122, 6.296, 19.863], [1.257, 4.014, 14.981], [2.354, 9.145, 19.196], [3.298, 7.094, 14.11], [3.071, 8.61, 21.593], [9.036, 1.437, 15.497], [2.437, 3.352, 17.544], [7.859, 2.092, 18.019], [2.519, 1.183, 20.331]]}, "structure_after_r2SCAN": {"cell_angstrom": [10.5, 10.5, 31.0], "elements": "O Si Si O O Si Si O O Si O O O O O O Si Si O O O O O Si O O O O O Si O O Si Si Si O O O O O Si O Si O O Si O Si O O O O O O Si Si Si O Si O Si O O O O O Si Si Si O O O O O Hf O O O O O Hf O Hf O Hf O O O O Hf O O O O O Hf O Hf Hf O Hf O O Hf Hf O O O O Hf O O Hf O O Hf Hf O Hf Hf O Hf Hf O O O Hf O O O O Hf O Hf O O Hf Hf O O O O O O O Mo Mo O O O O O Ta O O O O Mo Ta O O O Mo Mo Mo O O O O O O O O O O", "tags": "1000100101101101111100110000111110100111001011001001100111001011001001112222122121212212112222211222212112121122122112121111112121122112221111111111111111111111111111111111111", "positions_angstrom": [[8.885, 2.992, 10.703], [0.858, 0.258, 6.703], [0.683, 7.931, 6.355], [0.767, 7.976, 7.985], [7.155, 3.079, 12.672], [5.648, 7.048, 6.609], [1.409, 3.101, 6.768], [1.246, 5.192, 9.976], [6.904, 7.275, 5.557], [2.929, 2.088, 12.13], [4.443, 5.156, 18.241], [8.52, 2.298, 8.23], [4.45, 2.72, 11.979], [7.43, 10.426, 14.743], [2.857, 6.079, 8.075], [5.806, 0.889, 12.899], [1.631, 5.998, 11.365], [6.002, 2.165, 11.97], [8.664, 7.686, 11.369], [2.208, 9.161, 10.054], [10.346, 3.455, 6.51], [1.143, 9.414, 5.821], [2.022, 2.564, 13.365], [10.068, 8.406, 11.457], [4.306, 6.373, 5.954], [8.108, 4.556, 7.009], [7.948, 8.412, 7.642], [8.141, 2.042, 5.757], [2.957, 0.464, 11.985], [7.72, 2.654, 9.629], [8.177, 5.261, 11.881], [2.036, 2.615, 10.879], [6.018, 8.665, 11.016], [8.178, 8.204, 6.021], [6.241, 10.093, 13.71], [1.36, 10.481, 8.226], [1.685, 6.778, 5.827], [3.507, 1.046, 9.5], [6.683, 9.359, 9.682], [0.772, 7.344, 11.562], [8.206, 0.493, 6.311], [6.148, 6.028, 7.758], [8.566, 3.708, 12.131], [6.993, 0.261, 7.406], [1.489, 5.084, 12.667], [3.301, 10.24, 10.558], [1.627, 2.932, 8.355], [8.802, 3.104, 6.834], [10.173, 9.305, 10.109], [5.395, 8.51, 7.339], [6.852, 3.969, 9.26], [9.963, 9.26, 12.845], [3.196, 6.187, 10.832], [9.749, 0.4, 6.825], [2.838, 5.842, 6.481], [2.762, 2.535, 9.447], [7.803, 6.447, 10.86], [6.278, 7.048, 10.879], [6.639, 9.308, 8.074], [1.596, 1.596, 6.135], [0.949, 3.796, 13.477], [2.412, 4.269, 6.195], [6.565, 9.021, 12.523], [6.599, 1.777, 10.468], [9.667, 7.594, 5.832], [8.064, 9.692, 5.316], [2.835, 5.3, 9.481], [0.899, 9.18, 9.076], [7.376, 5.182, 8.326], [8.261, 6.074, 9.342], [9.896, 3.52, 13.036], [3.679, 3.899, 9.345], [4.227, 6.93, 23.924], [3.897, 8.679, 25.735], [2.748, 10.43, 25.309], [6.706, 5.18, 25.688], [3.15, 7.012, 20.209], [9.15, 8.682, 25.732], [6.748, 10.433, 23.729], [8.155, 5.504, 21.613], [0.084, 1.68, 24.202], [0.582, 7.39, 14.625], [5.341, 5.179, 24.21], [7.659, 0.56, 20.073], [2.751, 3.429, 25.306], [1.453, 5.185, 25.685], [8.508, 3.166, 20.762], [6.754, 6.924, 23.727], [2.737, 5.203, 21.856], [8.052, 9.411, 18.725], [4.224, 3.43, 23.916], [4.223, 10.432, 23.924], [9.475, 6.933, 23.919], [1.452, 1.68, 25.675], [9.149, 5.185, 25.735], [1.087, 10.463, 21.378], [5.54, 8.589, 22.132], [8.004, 6.93, 25.312], [5.339, 1.682, 24.214], [9.147, 1.676, 25.73], [8.002, 3.431, 25.317], [0.275, 5.949, 17.433], [1.499, 3.434, 23.722], [4.222, 5.202, 20.401], [6.399, 10.364, 21.445], [6.754, 3.43, 23.731], [4.45, 8.275, 18.429], [9.475, 3.434, 23.927], [0.27, 3.69, 20.064], [1.597, 6.997, 21.642], [9.469, 10.43, 23.914], [6.708, 8.68, 25.681], [5.964, 3.493, 17.819], [1.499, 10.427, 23.722], [1.503, 6.929, 23.722], [6.776, 3.497, 21.596], [6.768, 7.068, 21.558], [3.893, 1.684, 25.735], [1.606, 3.397, 21.566], [2.751, 6.929, 25.31], [0.293, 8.648, 22.062], [9.2, 1.898, 19.288], [8.804, 6.509, 17.134], [6.186, 2.327, 16.053], [5.81, 3.746, 19.888], [9.16, 0.425, 17.693], [0.09, 5.184, 24.208], [8.732, 5.391, 18.98], [1.456, 8.682, 25.679], [3.033, 3.611, 20.058], [-0.157, 10.646, 19.765], [8.002, 10.429, 25.311], [6.705, 1.684, 25.69], [0.488, 9.927, 17.707], [1.756, 1.055, 17.755], [3.895, 5.176, 25.73], [0.088, 8.683, 24.204], [5.337, 8.681, 24.21], [4.77, 7.136, 16.118], [5.847, 1.732, 22.044], [5.544, 5.187, 22.059], [4.94, 9.662, 14.63], [0.372, 1.708, 22.126], [0.144, 6.568, 20.236], [6.828, 10.263, 17.4], [9.925, 8.596, 14.604], [2.674, 2.35, 18.59], [4.736, 10.22, 20.225], [2.488, 9.052, 16.328], [10.129, 2.878, 17.826], [0.027, 9.863, 15.682], [4.534, 9.261, 10.882], [5.549, 6.662, 17.85], [6.763, 5.296, 17.196], [7.226, 7.66, 17.961], [7.613, 8.62, 20.658], [0.276, 5.067, 22.151], [3.75, 8.422, 15.297], [0.164, 4.252, 16.689], [8.57, 7.735, 15.396], [4.35, 2.144, 18.103], [9.024, 4.835, 16.035], [9.604, 5.108, 20.482], [3.546, 8.907, 19.852], [7.545, 1.176, 16.315], [9.706, 8.371, 18.012], [5.777, 6.586, 19.89], [1.048, 4.106, 15.039], [2.021, 9.398, 19.115], [3.07, 7.703, 13.942], [2.714, 8.943, 21.572], [8.907, 1.911, 15.613], [2.099, 3.683, 17.621], [7.566, 2.4, 18.107], [2.186, 1.47, 20.386]]}, "run_times": ["melt and quench of 2 cells with the learned potential PET-MAD, 64 runs (175 atoms): 2,414 to 6,155 s each on 4 vCPUs (AMD EPYC, Intel Xeon).", "r²SCAN relaxation, 128 runs (175 atoms): 132 to 1,248 s each on 16 vCPUs (AMD EPYC, Intel Xeon).", "HSE06 single point, 4 runs (175 atoms): 655 to 1,782 s each on 16 vCPUs (AMD EPYC, Intel Xeon)."]}